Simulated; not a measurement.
{"material": "amorphous Al₆₁Zr₃₁Hf₈ oxide", "nominal_atomic_percent": {"Al": 22.63, "Hf": 2.97, "O": 62.89, "Zr": 11.5}, "how_its_cells_were_made": "The learned potential PET-MAD-S 1.6 cooled 6 melts of about 98 atoms (starting temperature 3300 to 4200 K) at 73 to 92 K/ps, with its pressure corrected to DFT's, to 45% of their starting temperature, and then to 300 K in a few ps. VASP, in r²SCAN+rVV10 without spin, then relaxed each glass's atoms and volume at 0 K. Springs kept the hot anions from pairing. So fast a quench leaves more disorder than a real glass has, and the composition may really crystallise or unmix.", "cell": "Number 2 of 6. One cell's values scatter about the glass's.", "atoms_in_the_cell": {"Al": 22, "Hf": 3, "O": 61, "Zr": 11}, "structure": {"method": "A learned potential's quench, last relaxed in r²SCAN+rVV10 by our DFT code.", "cubic_cell_side_angstrom": 10.356, "positions_angstrom": {"Al": [[5.91, 6.14, 3.59], [10.31, 2.56, 2.09], [4.07, 2.96, 4.91], [8.84, 6.65, 4.37], [6.88, 4.25, 5.39], [9.49, 9.42, 5.12], [1.01, 2.59, 5.29], [1.95, 1.67, 10.17], [9.44, 2.84, 8.2], [9.61, 5.27, 9.33], [5.83, 9.1, 10.01], [9.79, 4.99, 6.17], [8.02, 1.49, 3.8], [10.28, 9.67, 0.48], [3.26, 1.33, 7.08], [1.9, 4.51, 0.68], [0.78, 0.25, 3.27], [5.44, 0.94, 2.49], [10.02, 7.74, 7.48], [8.06, 7.55, 10.05], [7.83, 10.07, 8.43], [6.84, 4.14, 8.96]], "Hf": [[7.86, 4.42, 1.83], [0.08, 6.5, 1.53], [6.64, 1.95, 6.94]], "O": [[8.53, 3.82, 9.59], [2.69, 2.43, 5.83], [4.86, 0.95, 6.48], [10.34, 0.65, 1.65], [4.24, 9.64, 9.44], [9.87, 4.42, 2.04], [5.24, 3.6, 6.03], [9.42, 9.75, 9.29], [7.09, 8.45, 8.85], [7.39, 2.42, 5.11], [0.81, 5.47, 10.11], [2.82, 6.23, 6.05], [8.35, 1.43, 8.02], [6.38, 7.63, 0.65], [3.69, 6.82, 8.79], [7.62, 6.46, 2.92], [4.6, 8.16, 6.56], [1.28, 2.92, 0.93], [6.63, 0.3, 9.73], [3.15, 1.87, 8.74], [0.88, 8.12, 0.56], [1.34, 8.14, 7.79], [2.65, 7.5, 3.95], [1.87, 5.59, 2.07], [3.47, 1.66, 0.93], [9.46, 9.32, 6.86], [3.42, 4.22, 3.82], [5.91, 2.18, 1.33], [9.33, 0.41, 4.07], [5.99, 5.95, 5.38], [8.66, 6.02, 0.52], [5.86, 5.6, 8.59], [0.74, 4.33, 5.18], [5.59, 8.0, 3.69], [1.51, 10.28, 9.8], [4.6, 2.03, 3.54], [5.35, 9.74, 1.64], [8.77, 8.58, 1.17], [6.39, 4.28, 3.37], [3.63, 4.42, 0.36], [2.22, 9.89, 2.47], [2.23, 10.3, 6.97], [4.8, 5.85, 2.24], [0.87, 9.37, 4.73], [8.25, 8.36, 4.42], [0.41, 2.01, 9.08], [0.9, 2.05, 3.62], [3.56, 7.68, 0.82], [8.48, 5.0, 4.97], [6.31, 4.57, 0.5], [6.72, 0.22, 3.55], [3.78, 9.72, 4.64], [0.04, 1.92, 6.56], [8.48, 2.49, 2.44], [9.87, 6.77, 6.03], [5.82, 2.72, 8.71], [9.17, 6.9, 8.73], [10.11, 4.47, 7.77], [0.04, 6.69, 3.51], [7.0, 10.19, 6.74], [7.53, 3.89, 7.2]], "Zr": [[0.41, 0.34, 7.92], [2.51, 8.51, 5.78], [5.6, 9.49, 5.47], [3.63, 8.65, 2.62], [1.96, 5.62, 4.12], [2.55, 8.41, 9.56], [4.62, 6.15, 6.98], [4.66, 3.7, 2.09], [7.18, 8.63, 2.52], [4.83, 6.11, 0.09], [4.87, 1.4, 9.91]]}}, "density": {"method": "The volume that VASP's r²SCAN+rVV10 gave after the learned potential's quench.", "known_error": "It was 4% from the measured density (root mean square) in 45 oxide glasses and dense films.", "g_per_cm3": 4.65}, "thermal_conductivity": {"method": "Calculated by the harmonic theory of Allen and Feldman, in r²SCAN+rVV10 without spin, by our plane-wave PAW DFT code. That relaxed the cell's atoms again at its volume, to 0.003 eV/Å, and found its force constants by perturbation theory, at 500 eV and Γ. They were interpolated to 4×4×4 wavevectors, with the long-ranged forces of the Born charges. A mode's diffusivity sums its couplings to the others by the heat flux, and we gave that sum's delta function a Gaussian's standard deviation of 1.4 meV, which is four spacings of the lower half of the modes. The modes have Bose–Einstein statistics, and the structure is frozen at every temperature. Anharmonicity, the long free paths of sound waves, any electrons' heat and a film's interfaces are left out.", "known_error": "It usually reads low, and it failed its check on films. For about 55 bulk oxide glasses at room temperature, it gave a median 0.8 of the measured value, and 0.65 to 1.1 for eight in ten. About a quarter of those were measured as diffusivities, which we multiplied by our own heat capacities. For 19 oxide and nitride films the median was 0.8 too, but that range was 0.5 to 1.6, and it predicted the changes between one laboratory's films no better than assuming none. In–Zn and In–Ga–Zn oxides read 0.45 to 0.75, and no oxide of Hf or Zr could be checked. Other temperatures are nearly unchecked, and the cold values can be much lower still, as Si₃N₄'s was at 100 K.", "at_300_k_w_per_m_k": 1.08, "along_x_y_and_z_at_300_k_w_per_m_k": [1.07, 1.12, 1.04], "by_temperature_w_per_m_k": {"100 K": 0.438, "150 K": 0.668, "200 K": 0.848, "250 K": 0.982, "300 K": 1.08, "400 K": 1.21, "500 K": 1.28, "600 K": 1.32}}, "dielectric_response": {"method": "Perturbation theory in r²SCAN+rVV10 by our DFT code, on a shifted 2×2×2 mesh, with the ions' part from the harmonic modes at Γ. One soft mode can dominate that part in a cell.", "known_error": "These weren't themselves checked against measurements. In 356 oxide cells both constants were a median 2% above those of a method in VASP, whose static constant erred by about 25% against measured oxides. That one was 1.6 to 1.8 times too high for five of nine films with much La or Zr, and only 0.4 to 0.6 of the four highest measured constants, those of Nb₂O₅, SrTa₂O₆, LaLuO₃ and a bismuth borate.", "electronic_dielectric_constant": 3.61, "static_dielectric_constant": 15.4, "mean_born_charges_e": {"Al": 2.91, "Hf": 4.63, "O": -2.14, "Zr": 4.78}}, "run_times": ["r²SCAN+rVV10 relaxation, perturbation theory with a field and Allen–Feldman sums in our DFT code (97 atoms): 412 s on 16 vCPUs (AMD EPYC)."]}